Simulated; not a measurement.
{"material": "monolayer TiS₃ on As(01-12)", "family": "contacts to monolayer semiconductors", "design": {"channel": "TiS3", "contact": "As", "face": "(01-12)"}, "system": "monolayer TiS₃ on As(01-12)", "channel": "TiS₃", "contact": "As", "contact_structure": "arsenic type", "contact_face": "(01-12)", "method": "One unstrained sheet on a slab of the contact, relaxed in r²SCAN+rVV10 by our DFT code, with 0.1 eV of Gaussian smearing, from a structure that the learned potential PET-MAD had chosen and relaxed. The free sheet's HSE06 band edges, with spin–orbit shifts from r²SCAN in VASP, are placed by the electrostatic potential at the sheet's innermost atoms. The values are the cells' weighted mean.", "check_against_measurements": {"summary": "Against published spectra of 18 monolayers on clean conductors (such as those of Bruix et al.), hole barriers were 0.20 eV off (root mean square, and 0.64 at worst), and the change from one channel to another 0.13 eV off, while three monolayer transistors' electron barriers (Xing et al. and Liu et al.) were 0.16 to 0.63 eV under the calculated ones. The change from one contact to another is much less sure: in those spectra it was 0.23 eV off, no better than predicting no change (0.20), and in devices, mostly of thicker flakes that were calculated as one sheet, it was 0.34 eV off against 0.42, a gain that rests on one laboratory's series, with only 5 of 14 large calculated changes measured at half their size or more. One more measured contact gave no result, as its relaxation didn't settle. A later comparison, with one spectrum each of MoSSe, WSSe, PtTe₂, phosphorene, arsenene and PbI₂ (such as that of Sakano et al.), was worse: their hole barriers were 0.38 eV off (0.73 for phosphorene), and a change of channel 0.41 eV, against 0.73 for predicting none. Beyond those, only the dichalcogenides of Mo and W, PtSe₂, InSe and GaSe were compared. The other properties, the metallic compounds and most of the other contacts weren't.", "properties": {"electron barrier": {"bar": "missed, with an error of 0.23 eV in a change of contact in spectra, against 0.20 for predicting no change, though it met the bar in devices and, over all the spectra, for a change of channel", "least_change_taken_as_resolved": "0.45 eV"}, "hole barrier": {"bar": "missed, with an error of 0.23 eV in a change of contact in spectra, against 0.20 for predicting no change, though it met the bar in devices and, over all the spectra, for a change of channel", "least_change_taken_as_resolved": "0.45 eV"}}, "failed": {"a barrier's change between two contacts, against spectra": "an error in a change of 0.23 eV, against a bar of 0.40 and 0.20 for predicting no change, though it beat that against devices"}}, "limits": "This is an ideal, clean and static contact to an undoped sheet, unlike a metal that is evaporated straight onto one. The free sheet's edges are moved rigidly, which leaves out the contact's screening of the gap and the mixing of their states. Barriers read from transistors can be far lower. Only pure Fe, Co and Ni have spin, and no charge density wave is looked for, though a contact's free top layer can relax into one. The sheet can shift one thin slab's work function by up to about 0.3 eV.", "definitions": "The electron barrier is the sheet's conduction edge less the Fermi level, and the hole barrier the Fermi level less its valence edge. The spacing is between the two facing planes of atoms. The work of separation parts the two without letting either relax.", "free_sheet": {"structure": "ZrSe₃ type", "lattice_A": [3.401, 5.006], "ionisation_energy_eV": 5.817, "electron_affinity_eV": 4.702}, "values": {"electron_barrier_eV": 0.296, "hole_barrier_eV": 0.819, "work_function_of_slab_underside_eV": 4.646, "vacuum_level_change_on_adding_sheet_eV": 0.372, "rigid_work_of_separation_J_per_m2": 0.381, "spacing_between_outer_planes_A": 3.329}, "cells": [{"contact_thickness": "8 planes", "contact_strains": [-0.0136, -0.0272], "area_A2": 136.2, "weight": 0.5, "values": {"electron_barrier_eV": 0.277, "hole_barrier_eV": 0.838, "work_function_of_slab_underside_eV": 4.53, "vacuum_level_change_on_adding_sheet_eV": 0.475, "rigid_work_of_separation_J_per_m2": 0.387, "spacing_between_outer_planes_A": 3.344}, "largest_force_eV_per_A": 0.029, "structure_from_learned_potential": {"cell_A": [[6.802, 5.006, 0.0], [-6.802, 15.018, 0.0], [0.0, 0.0, 31.287]], "symbols": ["Ti", "Ti", "S", "S", "S", "S", "S", "S", "Ti", "Ti", "S", "S", "S", "S", "S", "S", "Ti", "Ti", "S", "S", "S", "S", "S", "S", "Ti", "Ti", "S", "S", "S", "S", "S", "S", "Ti", "Ti", "S", "S", "S", "S", "S", "S", "Ti", "Ti", "S", "S", "S", "S", "S", "S", "Ti", "Ti", "S", "S", "S", "S", "S", "S", "Ti", "Ti", "S", "S", "S", "S", "S", "S", "As", "As", "As", "As", "As", "As", "As", "As", "As", "As", "As", "As", "As", "As", "As", "As", "As", "As", "As", "As", "As", "As", "As", "As", "As", "As", "As", "As", "As", "As", "As", "As", "As", "As", "As", "As", "As", "As", "As", "As", "As", "As", "As", "As", "As", "As", "As", "As", "As", "As", "As", "As", "As", "As", "As", "As", "As", "As", "As", "As", "As", "As", "As", "As", "As", "As", "As", "As", "As", "As", "As", "As"], "positions_A": [[-3.162, 23.211, 22.786], [-1.464, 25.719, 20.12], [-3.155, 24.698, 18.608], [-1.465, 24.223, 24.284], [-3.179, 26.737, 18.612], [-1.46, 27.197, 24.284], [-3.163, 25.714, 21.877], [-1.461, 23.213, 21.015], [-3.161, 28.217, 22.789], [-1.463, 30.726, 20.12], [-3.143, 29.69, 18.628], [-1.464, 29.23, 24.287], [-3.178, 31.728, 18.59], [-1.46, 32.205, 24.283], [-3.159, 30.724, 21.879], [-1.46, 28.22, 21.018], [0.239, 13.2, 22.788], [1.942, 15.706, 20.121], [0.257, 14.692, 18.602], [1.937, 14.213, 24.286], [0.23, 16.73, 18.622], [1.942, 17.188, 24.283], [0.242, 15.704, 21.878], [1.941, 13.202, 21.019], [0.241, 18.207, 22.786], [1.943, 20.713, 20.118], [0.238, 19.69, 18.613], [1.937, 19.221, 24.284], [0.238, 21.729, 18.605], [1.942, 22.191, 24.28], [0.24, 20.71, 21.874], [1.944, 18.21, 21.015], [0.239, 23.21, 22.786], [1.933, 25.721, 20.119], [0.242, 24.701, 18.605], [1.936, 24.224, 24.284], [0.221, 26.738, 18.613], [1.941, 27.197, 24.283], [0.238, 25.714, 21.878], [1.94, 23.214, 21.014], [0.239, 28.217, 22.789], [1.935, 30.726, 20.12], [0.25, 29.714, 18.594], [1.937, 29.23, 24.286], [0.222, 31.752, 18.618], [1.94, 32.203, 24.283], [0.239, 30.72, 21.877], [1.938, 28.221, 21.015], [3.642, 18.207, 22.788], [5.344, 20.712, 20.119], [3.649, 19.695, 18.605], [5.338, 19.22, 24.286], [3.641, 21.734, 18.613], [5.342, 22.193, 24.28], [3.643, 20.711, 21.875], [5.342, 18.209, 21.014], [3.641, 23.212, 22.786], [5.336, 25.721, 20.118], [3.637, 24.702, 18.608], [5.338, 24.226, 24.283], [3.627, 26.741, 18.614], [5.342, 27.196, 24.281], [3.639, 25.715, 21.876], [5.342, 23.216, 21.015], [0.385, -0.182, 15.25], [1.878, 3.167, 15.268], [-1.898, 4.832, 15.264], [3.404, 6.5, 15.246], [-0.388, 8.171, 15.257], [-4.164, 9.836, 15.255], [1.128, 11.511, 15.261], [-2.648, 13.18, 15.257], [-1.15, 16.508, 15.261], [0.37, 13.859, 15.239], [-4.91, 12.188, 15.252], [4.916, 3.84, 15.251], [-3.415, 15.521, 15.231], [-0.384, 2.171, 15.252], [2.642, 8.847, 15.25], [1.135, 5.513, 15.239], [-2.656, 7.185, 15.244], [-1.135, 10.516, 15.246], [4.53, 4.007, 12.794], [-0.761, 2.338, 12.794], [2.262, 9.013, 12.794], [0.751, 5.676, 12.794], [-3.028, 7.344, 12.794], [-0.005, 14.019, 12.794], [-1.517, 10.682, 12.794], [-5.296, 12.35, 12.794], [-3.784, 15.688, 12.794], [-2.248, 13.007, 12.793], [-0.737, 16.344, 12.793], [2.286, 2.995, 12.793], [-6.027, 14.676, 12.793], [3.798, 6.332, 12.793], [0.019, 8.001, 12.793], [-1.492, 4.664, 12.793], [1.531, 11.338, 12.793], [-3.76, 9.67, 12.793], [2.257, 3.008, 9.542], [3.769, 6.345, 9.542], [-0.01, 8.014, 9.542], [-1.522, 4.677, 9.542], [1.501, 11.351, 9.542], [-2.278, 13.02, 9.542], [-3.789, 9.683, 9.542], [-0.766, 16.357, 9.542], [-6.056, 14.689, 9.542], [-4.521, 12.008, 9.521], [-3.009, 15.346, 9.521], [0.014, 1.996, 9.521], [-1.498, 18.683, 9.521], [1.526, 5.334, 9.521], [-2.253, 7.002, 9.521], [3.037, 8.671, 9.521], [-0.742, 10.34, 9.521], [0.77, 13.677, 9.521], [-0.015, 2.009, 7.093], [1.496, 5.346, 7.093], [-2.283, 7.015, 7.093], [3.008, 8.684, 7.093], [-0.771, 10.352, 7.093], [-4.55, 12.021, 7.093], [0.74, 13.69, 7.093], [-3.038, 15.358, 7.093], [-1.527, 18.696, 7.093], [0.009, 16.015, 7.0], [-5.282, 14.346, 7.0], [4.544, 6.003, 7.0], [3.032, 2.666, 7.0], [-0.747, 4.335, 7.0], [2.276, 11.009, 7.0], [0.765, 7.672, 7.0], [-3.014, 9.341, 7.0], [-1.503, 12.678, 7.0]]}, "structure_after_dft": {"cell_A": [[6.802, 5.006, 0.0], [-6.802, 15.018, 0.0], [0.0, 0.0, 31.287]], "symbols": ["Ti", "Ti", "S", "S", "S", "S", "S", "S", "Ti", "Ti", "S", "S", "S", "S", "S", "S", "Ti", "Ti", "S", "S", "S", "S", "S", "S", "Ti", "Ti", "S", "S", "S", "S", "S", "S", "Ti", "Ti", "S", "S", "S", "S", "S", "S", "Ti", "Ti", "S", "S", "S", "S", "S", "S", "Ti", "Ti", "S", "S", "S", "S", "S", "S", "Ti", "Ti", "S", "S", "S", "S", "S", "S", "As", "As", "As", "As", "As", "As", "As", "As", "As", "As", "As", "As", "As", "As", "As", "As", "As", "As", "As", "As", "As", "As", "As", "As", "As", "As", "As", "As", "As", "As", "As", "As", "As", "As", "As", "As", "As", "As", "As", "As", "As", "As", "As", "As", "As", "As", "As", "As", "As", "As", "As", "As", "As", "As", "As", "As", "As", "As", "As", "As", "As", "As", "As", "As", "As", "As", "As", "As", "As", "As", "As", "As"], "positions_A": [[-3.16, 23.21, 22.731], [-1.459, 25.716, 20.075], [-3.156, 24.695, 18.571], [-1.458, 24.228, 24.231], [-3.165, 26.733, 18.57], [-1.46, 27.2, 24.232], [-3.16, 25.713, 21.839], [-1.46, 23.21, 20.959], [-3.159, 28.217, 22.731], [-1.459, 30.718, 20.07], [-3.155, 29.694, 18.561], [-1.457, 29.235, 24.231], [-3.16, 31.732, 18.551], [-1.459, 32.207, 24.232], [-3.157, 30.721, 21.836], [-1.459, 28.217, 20.957], [0.242, 13.2, 22.731], [1.947, 15.701, 20.071], [0.242, 14.681, 18.572], [1.945, 14.217, 24.231], [0.25, 16.72, 18.558], [1.942, 17.189, 24.231], [0.245, 15.704, 21.837], [1.943, 13.199, 20.959], [0.243, 18.207, 22.731], [1.947, 20.708, 20.078], [0.235, 19.687, 18.57], [1.945, 19.224, 24.231], [0.253, 21.725, 18.572], [1.942, 22.194, 24.231], [0.242, 20.708, 21.837], [1.944, 18.206, 20.957], [0.242, 23.21, 22.731], [1.938, 25.716, 20.068], [0.23, 24.691, 18.563], [1.943, 24.229, 24.231], [0.242, 26.73, 18.552], [1.94, 27.199, 24.232], [0.241, 25.714, 21.837], [1.943, 23.211, 20.957], [0.241, 28.216, 22.731], [1.94, 30.719, 20.077], [0.246, 29.703, 18.557], [1.943, 29.234, 24.231], [0.239, 31.742, 18.568], [1.941, 32.206, 24.231], [0.24, 30.719, 21.837], [1.94, 28.217, 20.957], [3.644, 18.206, 22.731], [5.349, 20.711, 20.074], [3.643, 19.686, 18.576], [5.346, 19.224, 24.231], [3.654, 21.726, 18.56], [5.344, 22.195, 24.231], [3.646, 20.711, 21.838], [5.344, 18.206, 20.958], [3.643, 23.212, 22.731], [5.34, 25.712, 20.074], [3.622, 24.699, 18.554], [5.345, 24.23, 24.23], [3.651, 26.738, 18.569], [5.342, 27.199, 24.231], [3.64, 25.712, 21.835], [5.344, 23.212, 20.957], [0.36, -0.17, 15.213], [1.869, 3.175, 15.232], [-1.912, 4.845, 15.227], [3.383, 6.51, 15.208], [-0.399, 8.18, 15.222], [-4.18, 9.846, 15.22], [1.113, 11.518, 15.219], [-2.665, 13.187, 15.218], [-1.16, 16.52, 15.222], [0.386, 13.856, 15.236], [-4.899, 12.187, 15.25], [4.925, 3.839, 15.245], [-3.395, 15.522, 15.226], [-0.366, 2.174, 15.248], [2.656, 8.848, 15.242], [1.149, 5.511, 15.236], [-2.636, 7.186, 15.241], [-1.123, 10.515, 15.24], [4.53, 4.007, 12.768], [-0.761, 2.338, 12.768], [2.262, 9.013, 12.768], [0.751, 5.676, 12.768], [-3.028, 7.344, 12.768], [-0.005, 14.019, 12.768], [-1.517, 10.682, 12.768], [-5.296, 12.35, 12.768], [-3.784, 15.688, 12.768], [-2.248, 13.007, 12.698], [-0.737, 16.344, 12.698], [2.286, 2.995, 12.698], [-6.027, 14.676, 12.698], [3.798, 6.332, 12.698], [0.019, 8.001, 12.698], [-1.492, 4.664, 12.698], [1.531, 11.338, 12.698], [-3.76, 9.67, 12.698], [2.257, 3.008, 9.707], [3.769, 6.345, 9.707], [-0.01, 8.014, 9.707], [-1.522, 4.677, 9.707], [1.501, 11.351, 9.707], [-2.278, 13.02, 9.707], [-3.789, 9.683, 9.707], [-0.766, 16.357, 9.707], [-6.056, 14.689, 9.707], [-4.521, 12.008, 9.722], [-3.009, 15.346, 9.722], [0.014, 1.996, 9.722], [-1.498, 18.683, 9.722], [1.526, 5.334, 9.722], [-2.253, 7.002, 9.722], [3.037, 8.671, 9.722], [-0.742, 10.34, 9.722], [0.77, 13.677, 9.722], [-0.015, 2.009, 7.256], [1.496, 5.346, 7.256], [-2.283, 7.015, 7.256], [3.008, 8.684, 7.256], [-0.771, 10.352, 7.256], [-4.55, 12.021, 7.256], [0.74, 13.69, 7.256], [-3.038, 15.358, 7.256], [-1.527, 18.696, 7.256], [0.009, 16.015, 7.075], [-5.282, 14.346, 7.075], [4.544, 6.003, 7.075], [3.032, 2.666, 7.075], [-0.747, 4.335, 7.075], [2.276, 11.009, 7.075], [0.765, 7.672, 7.075], [-3.014, 9.341, 7.075], [-1.503, 12.678, 7.075]]}}, {"contact_thickness": "10 planes", "contact_strains": [-0.0136, -0.0272], "area_A2": 136.2, "weight": 0.5, "values": {"electron_barrier_eV": 0.315, "hole_barrier_eV": 0.801, "work_function_of_slab_underside_eV": 4.761, "vacuum_level_change_on_adding_sheet_eV": 0.269, "rigid_work_of_separation_J_per_m2": 0.375, "spacing_between_outer_planes_A": 3.314}, "largest_force_eV_per_A": 0.009, "structure_from_learned_potential": {"cell_A": [[6.802, 5.006, 0.0], [-6.802, 15.018, 0.0], [0.0, 0.0, 34.288]], "symbols": ["Ti", "Ti", "S", "S", "S", "S", "S", "S", "Ti", "Ti", "S", "S", "S", "S", "S", "S", "Ti", "Ti", "S", "S", "S", "S", "S", "S", "Ti", "Ti", "S", "S", "S", "S", "S", "S", "Ti", "Ti", "S", "S", "S", "S", "S", "S", "Ti", "Ti", "S", "S", "S", "S", "S", "S", "Ti", "Ti", "S", "S", "S", "S", "S", "S", "Ti", "Ti", "S", "S", "S", "S", "S", "S", "As", "As", "As", "As", "As", "As", "As", "As", "As", "As", "As", "As", "As", "As", "As", "As", "As", "As", "As", "As", "As", "As", "As", "As", "As", "As", "As", "As", "As", "As", "As", "As", "As", "As", "As", "As", "As", "As", "As", "As", "As", "As", "As", "As", "As", "As", "As", "As", "As", "As", "As", "As", "As", "As", "As", "As", "As", "As", "As", "As", "As", "As", "As", "As", "As", "As", "As", "As", "As", "As", "As", "As", "As", "As", "As", "As", "As", "As", "As", "As", "As", "As", "As", "As", "As", "As", "As", "As", "As", "As"], "positions_A": [[-3.156, 23.204, 25.786], [-1.458, 25.715, 23.113], [-3.156, 24.692, 21.616], [-1.458, 24.218, 27.284], [-3.172, 26.728, 21.598], [-1.454, 27.19, 27.284], [-3.154, 25.71, 24.876], [-1.455, 23.207, 24.014], [-3.154, 28.211, 25.789], [-1.457, 30.717, 23.122], [-3.134, 29.684, 21.624], [-1.457, 29.223, 27.288], [-3.166, 31.72, 21.595], [-1.454, 32.199, 27.285], [-3.154, 30.716, 24.881], [-1.454, 28.213, 24.017], [0.246, 13.194, 25.788], [1.949, 15.696, 23.116], [0.259, 14.686, 21.592], [1.943, 14.206, 27.287], [0.242, 16.722, 21.617], [1.948, 17.181, 27.283], [0.248, 15.696, 24.875], [1.947, 13.196, 24.018], [0.248, 18.2, 25.786], [1.948, 20.709, 23.118], [0.25, 19.687, 21.614], [1.944, 19.214, 27.285], [0.24, 21.724, 21.611], [1.948, 22.185, 27.281], [0.247, 20.704, 24.876], [1.95, 18.202, 24.015], [0.246, 23.204, 25.786], [1.941, 25.712, 23.113], [0.244, 24.696, 21.598], [1.943, 24.218, 27.284], [0.235, 26.731, 21.608], [1.948, 27.19, 27.283], [0.245, 25.707, 24.875], [1.947, 23.208, 24.014], [0.246, 28.21, 25.788], [1.942, 30.723, 23.12], [0.26, 29.71, 21.6], [1.944, 29.223, 27.286], [0.225, 31.746, 21.628], [1.947, 32.198, 27.284], [0.246, 30.713, 24.882], [1.945, 28.214, 24.015], [3.648, 18.2, 25.787], [5.35, 20.705, 23.113], [3.651, 19.688, 21.608], [5.345, 19.214, 27.286], [3.644, 21.725, 21.609], [5.349, 22.186, 27.281], [3.65, 20.704, 24.874], [5.348, 18.202, 24.015], [3.648, 23.206, 25.785], [5.343, 25.711, 23.118], [3.648, 24.694, 21.604], [5.345, 24.219, 27.284], [3.64, 26.73, 21.616], [5.348, 27.19, 27.282], [3.645, 25.707, 24.876], [5.349, 23.208, 24.014], [0.347, -0.17, 18.206], [1.845, 3.181, 18.265], [-1.928, 4.845, 18.237], [3.362, 6.517, 18.203], [-0.431, 8.187, 18.24], [-4.204, 9.849, 18.229], [1.093, 11.525, 18.226], [-2.685, 13.194, 18.23], [-1.189, 16.522, 18.243], [0.357, 13.864, 18.141], [-4.924, 12.191, 18.157], [4.9, 3.844, 18.154], [-3.428, 15.529, 18.134], [-0.391, 2.175, 18.158], [2.63, 8.855, 18.151], [1.12, 5.516, 18.142], [-2.667, 7.186, 18.151], [-1.152, 10.525, 18.148], [4.53, 4.007, 15.656], [-0.761, 2.338, 15.656], [2.262, 9.013, 15.656], [0.751, 5.676, 15.656], [-3.028, 7.344, 15.656], [-0.005, 14.019, 15.656], [-1.517, 10.682, 15.656], [-5.296, 12.35, 15.656], [-3.784, 15.688, 15.656], [-2.248, 13.007, 15.659], [-0.737, 16.344, 15.659], [2.286, 2.995, 15.659], [-6.027, 14.676, 15.659], [3.798, 6.332, 15.659], [0.019, 8.001, 15.659], [-1.492, 4.664, 15.659], [1.531, 11.338, 15.659], [-3.76, 9.67, 15.659], [2.257, 3.008, 12.719], [3.769, 6.345, 12.719], [-0.01, 8.014, 12.719], [-1.522, 4.677, 12.719], [1.501, 11.351, 12.719], [-2.278, 13.02, 12.719], [-3.789, 9.683, 12.719], [-0.766, 16.357, 12.719], [-6.056, 14.689, 12.719], [-4.521, 12.008, 12.546], [-3.009, 15.346, 12.546], [0.014, 1.996, 12.546], [-1.498, 18.683, 12.546], [1.526, 5.334, 12.546], [-2.253, 7.002, 12.546], [3.037, 8.671, 12.546], [-0.742, 10.34, 12.546], [0.77, 13.677, 12.546], [-0.015, 2.009, 9.894], [1.496, 5.346, 9.894], [-2.283, 7.015, 9.894], [3.008, 8.684, 9.894], [-0.771, 10.352, 9.894], [-4.55, 12.021, 9.894], [0.74, 13.69, 9.894], [-3.038, 15.358, 9.894], [-1.527, 18.696, 9.894], [0.009, 16.015, 9.837], [-5.282, 14.346, 9.837], [4.544, 6.003, 9.837], [3.032, 2.666, 9.837], [-0.747, 4.335, 9.837], [2.276, 11.009, 9.837], [0.765, 7.672, 9.837], [-3.014, 9.341, 9.837], [-1.503, 12.678, 9.837], [4.514, 6.016, 7.272], [-0.776, 4.348, 7.272], [2.247, 11.022, 7.272], [0.735, 7.685, 7.272], [-3.044, 9.354, 7.272], [-0.02, 16.028, 7.272], [-1.532, 12.691, 7.272], [-5.311, 14.36, 7.272], [3.003, 2.679, 7.272], [-2.264, 15.016, 7.0], [-0.752, 18.354, 7.0], [2.271, 5.004, 7.0], [0.76, 1.667, 7.0], [3.783, 8.342, 7.0], [0.004, 10.01, 7.0], [-1.508, 6.673, 7.0], [1.515, 13.348, 7.0], [-3.775, 11.679, 7.0]]}, "structure_after_dft": {"cell_A": [[6.802, 5.006, 0.0], [-6.802, 15.018, 0.0], [0.0, 0.0, 34.288]], "symbols": ["Ti", "Ti", "S", "S", "S", "S", "S", "S", "Ti", "Ti", "S", "S", "S", "S", "S", "S", "Ti", "Ti", "S", "S", "S", "S", "S", "S", "Ti", "Ti", "S", "S", "S", "S", "S", "S", "Ti", "Ti", "S", "S", "S", "S", "S", "S", "Ti", "Ti", "S", "S", "S", "S", "S", "S", "Ti", "Ti", "S", "S", "S", "S", "S", "S", "Ti", "Ti", "S", "S", "S", "S", "S", "S", "As", "As", "As", "As", "As", "As", "As", "As", "As", "As", "As", "As", "As", "As", "As", "As", "As", "As", "As", "As", "As", "As", "As", "As", "As", "As", "As", "As", "As", "As", "As", "As", "As", "As", "As", "As", "As", "As", "As", "As", "As", "As", "As", "As", "As", "As", "As", "As", "As", "As", "As", "As", "As", "As", "As", "As", "As", "As", "As", "As", "As", "As", "As", "As", "As", "As", "As", "As", "As", "As", "As", "As", "As", "As", "As", "As", "As", "As", "As", "As", "As", "As", "As", "As", "As", "As", "As", "As", "As", "As"], "positions_A": [[-3.153, 23.205, 25.679], [-1.453, 25.711, 23.019], [-3.153, 24.688, 21.521], [-1.452, 24.223, 27.179], [-3.158, 26.726, 21.509], [-1.453, 27.193, 27.18], [-3.153, 25.708, 24.786], [-1.452, 23.205, 23.908], [-3.152, 28.211, 25.68], [-1.452, 30.712, 23.02], [-3.147, 29.687, 21.516], [-1.451, 29.229, 27.18], [-3.155, 31.725, 21.502], [-1.452, 32.201, 27.18], [-3.151, 30.716, 24.786], [-1.452, 28.211, 23.906], [0.249, 13.194, 25.68], [1.953, 15.693, 23.019], [0.249, 14.677, 21.51], [1.951, 14.212, 27.18], [0.258, 16.715, 21.509], [1.949, 17.183, 27.179], [0.251, 15.697, 24.785], [1.95, 13.193, 23.908], [0.25, 18.201, 25.679], [1.952, 20.705, 23.024], [0.244, 19.681, 21.525], [1.951, 19.218, 27.179], [0.256, 21.719, 21.516], [1.949, 22.188, 27.18], [0.249, 20.704, 24.787], [1.951, 18.2, 23.907], [0.249, 23.205, 25.68], [1.946, 25.707, 23.015], [0.236, 24.686, 21.508], [1.949, 24.223, 27.179], [0.252, 26.725, 21.503], [1.948, 27.193, 27.18], [0.248, 25.708, 24.784], [1.949, 23.206, 23.906], [0.248, 28.211, 25.68], [1.946, 30.716, 23.024], [0.254, 29.698, 21.509], [1.95, 29.229, 27.179], [0.243, 31.737, 21.522], [1.948, 32.2, 27.18], [0.247, 30.713, 24.787], [1.947, 28.211, 23.907], [3.651, 18.201, 25.68], [5.355, 20.704, 23.018], [3.648, 19.68, 21.524], [5.352, 19.218, 27.18], [3.66, 21.719, 21.505], [5.351, 22.189, 27.179], [3.653, 20.705, 24.785], [5.351, 18.2, 23.907], [3.65, 23.206, 25.68], [5.347, 25.706, 23.022], [3.635, 24.693, 21.501], [5.351, 24.224, 27.179], [3.657, 26.732, 21.525], [5.349, 27.194, 27.179], [3.647, 25.706, 24.785], [5.351, 23.206, 23.906], [0.339, -0.163, 18.185], [1.849, 3.181, 18.216], [-1.93, 4.85, 18.206], [3.36, 6.518, 18.183], [-0.421, 8.186, 18.2], [-4.202, 9.852, 18.2], [1.092, 11.527, 18.198], [-2.685, 13.194, 18.194], [-1.182, 16.527, 18.206], [0.367, 13.86, 18.104], [-4.917, 12.188, 18.117], [4.905, 3.842, 18.112], [-3.413, 15.526, 18.096], [-0.383, 2.175, 18.116], [2.638, 8.853, 18.111], [1.128, 5.513, 18.104], [-2.654, 7.185, 18.11], [-1.141, 10.518, 18.11], [4.53, 4.007, 15.631], [-0.761, 2.338, 15.631], [2.262, 9.013, 15.631], [0.751, 5.676, 15.631], [-3.028, 7.344, 15.631], [-0.005, 14.019, 15.631], [-1.517, 10.682, 15.631], [-5.296, 12.35, 15.631], [-3.784, 15.688, 15.631], [-2.248, 13.007, 15.632], [-0.737, 16.344, 15.632], [2.286, 2.995, 15.632], [-6.027, 14.676, 15.632], [3.798, 6.332, 15.632], [0.019, 8.001, 15.632], [-1.492, 4.664, 15.632], [1.531, 11.338, 15.632], [-3.76, 9.67, 15.632], [2.257, 3.008, 12.855], [3.769, 6.345, 12.855], [-0.01, 8.014, 12.855], [-1.522, 4.677, 12.855], [1.501, 11.351, 12.855], [-2.278, 13.02, 12.855], [-3.789, 9.683, 12.855], [-0.766, 16.357, 12.855], [-6.056, 14.689, 12.855], [-4.521, 12.008, 12.632], [-3.009, 15.346, 12.632], [0.014, 1.996, 12.632], [-1.498, 18.683, 12.632], [1.526, 5.334, 12.632], [-2.253, 7.002, 12.632], [3.037, 8.671, 12.632], [-0.742, 10.34, 12.632], [0.77, 13.677, 12.632], [-0.015, 2.009, 9.98], [1.496, 5.346, 9.98], [-2.283, 7.015, 9.98], [3.008, 8.684, 9.98], [-0.771, 10.352, 9.98], [-4.55, 12.021, 9.98], [0.74, 13.69, 9.98], [-3.038, 15.358, 9.98], [-1.527, 18.696, 9.98], [0.009, 16.015, 9.944], [-5.282, 14.346, 9.944], [4.544, 6.003, 9.944], [3.032, 2.666, 9.944], [-0.747, 4.335, 9.944], [2.276, 11.009, 9.944], [0.765, 7.672, 9.944], [-3.014, 9.341, 9.944], [-1.503, 12.678, 9.944], [4.514, 6.016, 7.458], [-0.776, 4.348, 7.458], [2.247, 11.022, 7.458], [0.735, 7.685, 7.458], [-3.044, 9.354, 7.458], [-0.02, 16.028, 7.458], [-1.532, 12.691, 7.458], [-5.311, 14.36, 7.458], [3.003, 2.679, 7.458], [-2.264, 15.016, 7.228], [-0.752, 18.354, 7.228], [2.271, 5.004, 7.228], [0.76, 1.667, 7.228], [3.783, 8.342, 7.228], [0.004, 10.01, 7.228], [-1.508, 6.673, 7.228], [1.515, 13.348, 7.228], [-3.775, 11.679, 7.228]]}}], "notes_on_the_results": {"notes": ["in the slab's own method the sheet's conduction edge lies at −0.07 eV from the Fermi level, so with 0.1 eV of smearing electrons enter that band and hold the Fermi level there; the electron barrier uses HSE06's edge with its spin–orbit shift, which lies at +0.37 eV from that one"]}, "run_times": ["starting structure from the learned potential PET-MAD, 2 runs (136 to 154 atoms): 71 to 74 s each on 16 vCPUs (AMD EPYC).", "r²SCAN+rVV10 relaxation in our DFT code, 2 runs (136 to 154 atoms): 929 to 1,532 s each on 60 vCPUs (AMD EPYC, Intel Xeon).", "r²SCAN+rVV10 single point in our DFT code, 2 runs (136 to 154 atoms): 309 to 445 s each on 60 vCPUs (Intel Xeon).", "r²SCAN+rVV10 single points on the whole and its two parts in our DFT code, 2 runs (136 to 154 atoms): 237 to 369 s each on 60 vCPUs (AMD EPYC)."]}